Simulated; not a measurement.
{"formula": "LiAu3ZrTe4", "space_group": "P-43m", "property": "refractive index and optical absorption", "method": {"name": "r²SCAN+rVV10 by independent particles, moved to HSE06's gap, without excitons, local fields, phonons or spin–orbit coupling", "program": "dft", "known_error": "In our tests on 54 crystals with direct gaps over 1.2 eV, it missed the refractive index measured below the gap by 3% on average, while Abbe numbers were about a quarter too high, and absorption near the edge was often only half the measured."}, "notes": ["The onsets share the error of HSE06's gap. In our tests on 150 semiconductors to which it gave 1 to 4 eV, HSE06 missed the measured gap by 0.3 eV on average, and was up to about 1 eV too narrow in ionic ones.", "The remaining notes are on the crystal's structure and ground state.", "Without spin–orbit coupling, a narrow gap in r²SCAN+rVV10 of a compound of Sb, Te, Hg or Tl can be too wide as well as too narrow."], "caution": "Some of these results are doubtful; see the notes after them.", "values": {"refractive_index_at_long_wavelengths": 3.08, "electronic_permittivity": 9.49, "refractive_index_at_589_nm": 3.77, "abbe_number": null, "onset_of_direct_absorption_at_1_per_μm_eV": 1.69, "onset_above_band_gap_eV": 0.03, "onset_of_direct_absorption_at_10_per_μm_eV": 2.27, "direct_absorption_at_589_nm_per_μm": 6.3, "efficiency_of_an_ideal_solar_cell_0.5_μm_thick_by_direct_absorption_percent": 28.2}, "structure": {"cell": {"a": 6.351}, "sites": [["Li", "1a", 0, 0, 0], ["Au", "3c", 0, 0.5, 0.5], ["Zr", "1b", 0.5, 0.5, 0.5], ["Te", "4e", 0.2474, 0.2474, 0.2474]], "relaxed_in": "r²SCAN+rVV10", "starting_structure": "a calculated one from the Open Quantum Materials Database"}, "ground_state": {"method": "r²SCAN+rVV10", "program": "dft", "energy_above_hull_meV_per_atom": 55, "magnetic_order": "none"}, "notes_on_the_results": {"notes": ["Every transition is moved up by 0.55 eV, which makes the least direct gap 1.66 eV, as in HSE06. That is also its band gap, to within 0.02 eV.", "The transition across r²SCAN+rVV10's least direct gap, at Γ, is allowed: its Kane energy 2|p|²/m is 6.51 eV, as a mean over polarisations. That is summed over the 3 transitions within about 0.03 eV of the lowest.", "Up to 9 eV, the mean ε₂, smoothed by 0.1 eV, has peaks of 14 at 3.1 eV, 10 at 4.1 eV and 8.9 at 7.2 eV.", "Light of 589 nm lies above the direct gap, so the index there is the real part of a complex one, which we haven't tested and which can change fast with the wavelength. The index rises by 0.4506 from 656 to 486 nm, for an Abbe number of 6.2, which doesn't count, since the crystal absorbs at or near those wavelengths.", "Sunlight (AM1.5G) offers 24.0 mA/cm² above the band gap of 1.65 eV, of which a film 500 nm thick on a mirror, with no reflection at its front, absorbs 22.7. With only the radiative loss of a perfect absorber with that gap, a film's efficiency would be 28.2%.", "Spin–orbit coupling, which is left out, narrows the least direct gap by 0.06 eV, and may move the onsets by as much."]}, "run_times": {"this_property": ["HSE06 single point with band energies (9 atoms, 54 k-points, bands at 2 k-points): 35 s on 16 vCPUs (Intel Xeon).", "r²SCAN+rVV10 single point with independent-particle optics (9 atoms, 5×5×5 k-mesh, 119 bands, k·p interpolation between the k-points): 52 s on 4 vCPUs (Intel Xeon).", "r²SCAN+rVV10 single point with independent-particle optics (9 atoms, 5×5×5 k-mesh, 1 k-point for the optics, 20 empty bands): 27 s on 4 vCPUs (Intel Xeon).", "Together these used 15 vCPU-minutes."]}}